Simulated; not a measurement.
{"formula": "TlCl", "space_group": "Pm-3m", "property": "the elastic constants, and the bulk, shear and Young's moduli", "method": {"name": "small strains, starting from the crystal as relaxed in SCAN", "program": "VASP 6.6.1", "run_in": "SCAN", "as_run": ["VASP strained the relaxed crystal, in SCAN."], "in_general": "The cell is strained slightly along each independent direction, its atoms are relaxed, and the elastic constants are read from the stresses, in the ground state's own method and magnetic order. The moduli are Hill's means for a dense polycrystal at 0 K. They say how a perfect crystal gives at first, and nothing of when it yields or breaks. Our DFT code, VASP or ABINIT gives the forces and stresses, and our own scripts fit the constants to them. Outside our DFT code they also relax the atoms, and they correct VASP's stress for its cutoff."}, "notes": ["VASP strained the relaxed crystal, in SCAN."], "structure": {"cell": {"a": 3.819}, "sites": [["Tl", "1a", 0, 0, 0], ["Cl", "1b", 0.5, 0.5, 0.5]], "relaxed_in": "SCAN", "starting_structure": "a measured one from the Crystallography Open Database"}, "values": {"bulk_modulus_in_GPa": 29, "shear_modulus_in_GPa": 11, "Young's_modulus_in_GPa": 29}, "notes_on_the_results": {"notes": ["Elastic constants in GPa (atoms relaxed under strains of about 1%): C₁₁ = 46.2, C₁₂ = 20.0, C₄₄ = 9.8.", "A polycrystal, by Hill's mean: bulk modulus 28.7 GPa, shear modulus 11.0 GPa, Young's modulus 29.3 GPa, Poisson's ratio 0.33."]}, "run_times": {"this_calculation": ["The learned potential PET-OMat, finite-difference Hessian to precondition DFT's relaxation, 2 runs (2 atoms): 1 s each on 4 vCPUs (AMD EPYC).", "VASP, SCAN relaxation in a fixed cell for the elastic constants, 2 runs (2 atoms, 500 k-points, 1 step): 55 to 64 s each on 4 vCPUs.", "Together these used 8.1 vCPU-minutes."]}}